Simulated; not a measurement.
{"material": "amorphous SiO₂/largely crystalline HfO₂ with an oxide layer of 50% Bi and 50% La", "family": "dipole layers between amorphous silica and largely crystalline hafnia", "design": {"dopant": "La", "codopant": "Bi", "share": 50}, "added_cations_1e14_per_cm2": {"Bi": 3.63, "La": 3.63}, "method": "Learned potentials made this structure. NEP89 quenched the two films, and PET-MAD relaxed them, and then, with every mass set to 25 u, melted the middle of the stack at 5000 K, held it at 3200 K for 4.5 ps, cooled it to 1400 K in 9 ps and then to 100 K, and relaxed it. r²SCAN at 500 eV (PAW, Γ point, dipole correction) then relaxed it for up to 12 steps, towards 0.12 eV/Å. Atoms tagged 0 stayed where the potentials put them, and those tagged 2 moved as one body. The undoped stacks' and crystalline oxides' values were calculated beforehand in the DFT code, with the same PAW files. A threshold shift is the vacuum step of a blank, which is the same stack with a layer of HfO₂, less this stack's.", "check_against_measurements": "This method missed its check: for six elements, differences between mean shifts were 0.32 V off, where 0.25 was allowed and predicting no change gives 0.44. That supports a large change's direction, and not its size. The other quantities are unchecked. No measured shift was compared for Bi.", "limits": "There is no silicon channel, gate metal or fixed charge, and the layer was put at the interface by hand. The potentials have no explicit long-range electrostatics. PET-MAD's energies favour large dipoles more than r²SCAN's do, so it probably exaggerates differences between layers. The slab's free faces can set its gap. The melt's height is fixed by an assumed volume for each oxide, which the added thickness mostly repeats.", "note": "This is one small glass. Its step scatters from glass to glass by 0.6 to 1.2 V, depending on the layer, so only the mean of many is a prediction. A state's shares are as the DFT code divides it among the atoms, and another division would give other shares.", "zero_of_the_shifts": "The blank only adds HfO₂ to HfO₂, which should shift nothing, yet its vacuum step lies 0.26 ± 0.05 V from that of the stack with no layer, for an unknown cause. So the zero of these shifts is unsure by about that much, and those from the blank were mostly more negative than the measured ones.", "threshold_shift_of_all_cells_V": {"mean": -0.727, "standard_error": 0.077, "cells": 128, "mean_from_the_stack_with_no_layer": -0.463}, "r2SCAN": {"vacuum_step_hafnia_less_silica_eV": -0.548, "slab_gap_eV": 3.154, "highest_filled_state_shares": {"O": 0.95, "Si": 0.0, "Hf": 0.04, "La": 0.0, "Bi": 0.0}, "lowest_empty_state_shares": {"O": 0.46, "Si": 0.02, "Hf": 0.01, "La": 0.07, "Bi": 0.44}, "threshold_shift_V": -0.506, "largest_force_left_eV_per_angstrom": 0.107, "dopants": {"Bi": {"effective_coordination_number": 3.29, "oxygen_bond_angstrom": 2.163, "share_of_its_oxygens_on_Si": 0.5, "share_of_its_oxygens_on_Hf": 0.43}, "La": {"effective_coordination_number": 5.36, "oxygen_bond_angstrom": 2.444, "share_of_its_oxygens_on_Si": 0.39, "share_of_its_oxygens_on_Hf": 0.65}}, "Si_O_Si_bridges": 41, "oxygens_on_one_Si": 14, "O_O_bonds": 0}, "structure_from_the_learned_potentials": {"cell_angstrom": [10.5, 10.5, 30.0], "elements": "O Si O O O Si Si Si Si O O Si O O Si O O Si O O O Si O O O O O Si Si Si O O O O O Si O Si O Si O O O Si Si O O O Si Si O O Si O Si O O O O O O Si O O Si O O O O O O Si Hf O O Hf O Hf O Hf O O Hf O Hf O O O O O Hf Hf Hf O O Hf O O O Hf O Hf O Hf O O O O Hf Hf Hf Hf O Hf O O O Hf O O O O O Hf O Hf O O O O Hf O O O O Hf O O O O O Hf O O O O O La O O O Bi O La Bi O O O La La O Bi Bi O", "tags": "00010110100001111010110111100011010001011100000110011110100001100101011122221121112222111111222122112222111122111222211221212211111221112122221111111111111111111111", "positions_angstrom": [[9.705, 2.914, 5.507], [5.353, 4.503, 6.918], [2.316, 9.972, 6.032], [4.141, 3.789, 11.223], [0.91, 6.389, 7.848], [8.73, 10.278, 10.794], [1.251, 2.54, 15.365], [0.956, 6.766, 6.248], [3.553, 9.946, 11.334], [6.154, 0.969, 8.113], [7.594, 1.298, 5.945], [10.492, 2.656, 8.657], [0.578, 3.699, 7.562], [7.988, 7.324, 11.0], [4.011, 3.762, 9.566], [2.276, 10.085, 10.346], [1.327, 1.266, 14.361], [9.18, 1.547, 6.284], [4.937, 10.46, 10.557], [6.654, 5.392, 6.538], [9.574, 5.612, 10.477], [10.008, 3.235, 17.713], [1.204, 1.643, 9.035], [9.245, 2.476, 12.926], [7.925, 1.163, 10.988], [2.233, 5.356, 17.586], [7.659, 3.791, 11.295], [7.882, 5.614, 7.544], [3.874, 9.891, 6.568], [2.011, 6.292, 9.033], [8.77, 9.47, 12.233], [5.869, 7.933, 9.764], [5.508, 2.968, 6.401], [3.824, 8.342, 11.482], [10.183, 0.298, 5.934], [0.75, 9.684, 6.497], [4.953, 0.424, 5.866], [7.484, 7.906, 9.56], [9.308, 1.839, 7.882], [0.355, 6.083, 11.4], [10.287, 0.074, 10.484], [2.599, 4.702, 9.343], [0.666, 5.363, 5.425], [6.073, 1.426, 6.548], [3.725, 6.947, 6.731], [9.153, 5.271, 6.699], [5.13, 4.514, 8.539], [1.402, 6.87, 10.393], [8.609, 4.367, 10.119], [10.303, 4.247, 6.241], [4.221, 5.457, 6.273], [9.79, 3.212, 9.981], [1.049, 0.078, 9.455], [8.567, 2.638, 18.184], [7.827, 8.108, 12.447], [3.804, 10.355, 8.132], [4.286, 4.254, 14.23], [2.442, 7.147, 5.795], [4.506, 8.368, 6.494], [0.769, 9.697, 8.13], [0.193, 8.203, 6.031], [5.343, 7.774, 11.326], [5.363, 6.242, 11.789], [7.91, 7.113, 8.194], [4.909, 0.551, 9.082], [3.326, 0.21, 12.695], [7.689, 4.542, 8.765], [4.185, 2.141, 9.267], [3.37, 6.848, 8.327], [0.118, 2.321, 16.505], [8.092, 9.426, 9.563], [7.847, 2.369, 12.079], [0.813, 6.49, 24.136], [0.805, 2.488, 22.568], [0.813, 5.013, 22.752], [4.311, 1.236, 24.149], [9.36, 4.079, 20.956], [0.821, 8.504, 20.063], [2.563, 5.339, 24.568], [7.871, 10.163, 20.228], [6.622, 1.26, 20.173], [4.409, 10.242, 19.464], [6.061, 3.899, 23.042], [6.063, 0.087, 24.575], [0.81, 1.232, 24.148], [7.809, 10.266, 22.754], [0.437, 6.452, 20.052], [2.668, 1.184, 20.823], [2.942, 8.272, 18.445], [4.27, 3.066, 19.169], [3.676, 4.75, 16.179], [4.55, 1.672, 20.488], [7.812, 6.488, 24.139], [4.308, 7.736, 22.561], [0.811, 10.268, 22.747], [0.901, 1.898, 20.534], [2.56, 2.529, 24.523], [7.806, 2.489, 22.563], [6.726, 2.073, 13.205], [1.878, 7.413, 16.781], [6.064, 7.779, 24.516], [7.811, 1.237, 24.147], [4.312, 10.264, 22.76], [2.561, 3.897, 23.047], [9.471, 8.883, 20.874], [2.144, 3.716, 20.936], [1.001, 10.488, 19.322], [0.253, 8.135, 18.093], [6.061, 9.151, 23.044], [9.56, 9.153, 23.033], [5.21, 4.912, 19.484], [1.766, 5.076, 19.568], [6.077, 3.733, 20.959], [4.312, 6.484, 24.144], [2.555, 7.782, 24.514], [9.554, 2.533, 24.525], [7.807, 7.739, 22.554], [9.114, 8.453, 16.984], [0.158, 7.335, 15.639], [9.562, 5.344, 24.566], [4.311, 5.012, 22.753], [5.963, 6.768, 19.974], [9.562, 7.784, 24.504], [4.43, 8.191, 20.232], [4.308, 2.485, 22.563], [2.56, 9.15, 23.039], [9.298, 1.251, 20.502], [8.089, 9.353, 18.46], [3.533, 6.014, 19.938], [6.197, 9.153, 20.953], [7.538, 4.958, 17.116], [9.563, 0.089, 24.564], [6.062, 5.337, 24.567], [0.654, 3.215, 18.896], [7.666, 3.951, 15.412], [7.944, 2.863, 20.213], [2.557, 0.087, 24.567], [2.728, 2.891, 15.954], [7.811, 5.016, 22.751], [0.814, 7.738, 22.55], [6.058, 2.53, 24.518], [9.56, 3.901, 23.048], [7.386, 4.731, 19.121], [9.355, 9.786, 15.591], [8.151, 7.277, 13.743], [7.984, 6.794, 16.677], [2.592, 8.744, 20.978], [0.562, 9.353, 14.234], [0.798, 3.748, 14.337], [1.04, 4.695, 11.884], [3.102, 6.468, 15.458], [7.634, 1.816, 15.261], [5.368, 4.978, 17.339], [9.574, 5.678, 14.497], [3.618, 5.394, 12.536], [0.12, 6.992, 12.69], [6.283, 8.652, 12.345], [2.078, 9.228, 15.978], [4.347, 1.881, 13.994], [8.375, 6.386, 20.591], [5.66, 1.551, 15.717], [0.771, 2.657, 12.411], [2.771, 10.41, 18.034], [9.66, 4.732, 17.189]]}, "structure_after_r2SCAN": {"cell_angstrom": [10.5, 10.5, 30.0], "elements": "O Si O O O Si Si Si Si O O Si O O Si O O Si O O O Si O O O O O Si Si Si O O O O O Si O Si O Si O O O Si Si O O O Si Si O O Si O Si O O O O O O Si O O Si O O O O O O Si Hf O O Hf O Hf O Hf O O Hf O Hf O O O O O Hf Hf Hf O O Hf O O O Hf O Hf O Hf O O O O Hf Hf Hf Hf O Hf O O O Hf O O O O O Hf O Hf O O O O Hf O O O O Hf O O O O O Hf O O O O O La O O O Bi O La Bi O O O La La O Bi Bi O", "tags": "00010110100001111010110111100011010001011100000110011110100001100101011122221121112222111111222122112222111122111222211221212211111221112122221111111111111111111111", "positions_angstrom": [[9.705, 2.914, 5.507], [5.353, 4.503, 6.918], [2.316, 9.972, 6.032], [4.123, 3.759, 11.189], [0.91, 6.389, 7.848], [8.677, 10.314, 10.73], [1.305, 2.376, 15.194], [0.956, 6.766, 6.248], [3.552, 9.855, 11.293], [6.154, 0.969, 8.113], [7.594, 1.298, 5.945], [10.492, 2.656, 8.657], [0.578, 3.699, 7.562], [7.968, 7.353, 10.995], [4.005, 3.751, 9.55], [2.258, 10.08, 10.344], [1.278, 1.204, 14.073], [9.18, 1.547, 6.284], [4.929, 10.426, 10.541], [6.654, 5.392, 6.538], [9.573, 5.741, 10.255], [9.987, 3.055, 17.452], [1.204, 1.643, 9.035], [9.334, 2.384, 12.818], [7.946, 1.252, 10.817], [2.171, 5.167, 17.315], [7.765, 3.872, 11.331], [7.882, 5.614, 7.544], [3.874, 9.891, 6.568], [2.011, 6.292, 9.033], [8.622, 9.568, 12.195], [5.851, 7.86, 9.743], [5.508, 2.968, 6.401], [3.794, 8.248, 11.372], [10.183, 0.298, 5.934], [0.75, 9.684, 6.497], [4.953, 0.424, 5.866], [7.464, 7.906, 9.547], [9.308, 1.839, 7.882], [0.225, 6.266, 11.318], [10.259, 0.035, 10.462], [2.58, 4.694, 9.349], [0.666, 5.363, 5.425], [6.073, 1.426, 6.548], [3.725, 6.947, 6.731], [9.153, 5.271, 6.699], [5.13, 4.514, 8.539], [1.44, 6.871, 10.394], [8.645, 4.428, 10.088], [10.303, 4.247, 6.241], [4.221, 5.457, 6.273], [9.835, 3.279, 9.968], [1.035, 0.076, 9.455], [8.537, 2.427, 17.857], [7.783, 8.143, 12.437], [3.804, 10.355, 8.132], [4.285, 4.053, 14.088], [2.442, 7.147, 5.795], [4.506, 8.368, 6.494], [0.769, 9.697, 8.13], [0.193, 8.203, 6.031], [5.321, 7.69, 11.301], [5.351, 6.172, 11.807], [7.91, 7.113, 8.194], [4.909, 0.551, 9.082], [3.353, 0.034, 12.697], [7.689, 4.542, 8.765], [4.18, 2.13, 9.25], [3.37, 6.848, 8.327], [0.125, 2.124, 16.271], [8.031, 9.44, 9.52], [7.917, 2.377, 12.001], [0.775, 6.256, 23.832], [0.766, 2.254, 22.264], [0.774, 4.779, 22.448], [4.272, 1.002, 23.844], [9.334, 3.851, 20.654], [0.771, 8.304, 19.801], [2.524, 5.105, 24.264], [7.825, 9.946, 19.934], [6.594, 1.052, 19.825], [4.423, 10.05, 19.178], [6.022, 3.665, 22.738], [6.024, -0.146, 24.27], [0.771, 0.999, 23.844], [7.77, 10.032, 22.45], [0.382, 6.248, 19.765], [2.665, 1.008, 20.399], [3.009, 8.089, 18.126], [4.228, 2.895, 18.805], [3.643, 4.543, 16.015], [4.551, 1.538, 20.16], [7.773, 6.255, 23.835], [4.269, 7.503, 22.256], [0.772, 10.034, 22.442], [0.859, 1.678, 20.241], [2.521, 2.296, 24.218], [7.768, 2.255, 22.258], [6.804, 1.983, 13.087], [1.918, 7.271, 16.491], [6.025, 7.545, 24.212], [7.772, 1.004, 23.842], [4.274, 10.03, 22.455], [2.522, 3.663, 22.742], [9.426, 8.668, 20.588], [2.128, 3.516, 20.649], [0.932, 10.269, 19.074], [0.291, 7.958, 17.819], [6.022, 8.917, 22.74], [9.522, 8.92, 22.728], [5.175, 4.717, 19.196], [1.715, 4.878, 19.298], [5.992, 3.468, 20.65], [4.273, 6.25, 23.839], [2.516, 7.548, 24.209], [9.515, 2.299, 24.22], [7.768, 7.505, 22.249], [9.143, 8.271, 16.711], [0.172, 7.198, 15.38], [9.524, 5.11, 24.262], [4.272, 4.779, 22.449], [5.937, 6.565, 19.656], [9.523, 7.55, 24.199], [4.4, 7.996, 19.905], [4.269, 2.251, 22.259], [2.521, 8.916, 22.734], [9.257, 1.044, 20.187], [8.084, 9.106, 18.198], [3.492, 5.804, 19.639], [6.176, 8.929, 20.65], [7.518, 4.788, 16.856], [9.524, -0.145, 24.26], [6.023, 5.104, 24.263], [0.62, 3.013, 18.638], [7.74, 3.813, 15.156], [7.909, 2.646, 19.917], [2.518, -0.147, 24.263], [2.786, 2.608, 15.822], [7.772, 4.782, 22.447], [0.775, 7.504, 22.246], [6.02, 2.296, 24.213], [9.521, 3.667, 22.743], [7.351, 4.498, 18.857], [9.357, 9.679, 15.395], [8.121, 7.286, 13.708], [8.017, 6.601, 16.459], [2.564, 8.537, 20.666], [0.565, 9.281, 13.984], [0.939, 3.693, 14.282], [0.573, 4.901, 12.13], [3.136, 6.26, 15.208], [7.784, 1.637, 15.153], [5.36, 4.824, 17.074], [9.57, 5.565, 14.27], [3.611, 5.326, 12.548], [-0.024, 7.336, 12.464], [6.209, 8.602, 12.33], [2.122, 9.067, 15.692], [4.498, 1.676, 13.905], [8.348, 6.192, 20.28], [5.818, 1.343, 15.626], [0.826, 2.744, 12.32], [2.757, 10.25, 17.829], [9.66, 4.558, 16.965]]}, "run_times": ["melt and quench of 2 cells with the learned potential PET-MAD, 64 runs (164 atoms): 2,328 to 7,603 s each on 4 vCPUs (AMD EPYC, Intel Xeon).", "r²SCAN relaxation, 128 runs (164 atoms): 131 to 1,027 s each on 16 vCPUs (AMD EPYC, Intel Xeon).", "HSE06 single point, 4 runs (164 atoms): 417 to 1,067 s each on 16 vCPUs (AMD EPYC, Intel Xeon)."]}